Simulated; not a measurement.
{"formula": "Ti4VBi2", "space_group": "I4/mcm", "property": "orbital make-up of the electronic states", "method": {"name": "r²SCAN, with Löwdin's projections of the states", "program": "our DFT code", "known_error": "In our tests on 61 crystals, our DFT code and VASP agreed within 0.05 eV on a centre and 1 point on a share nine times in ten, but another choice of orbitals often changes a share by 10 to 60% of itself, and typically moves a centre by 0.1 eV, or by 0.3 for an early metal's d and 0.7 for a metal's p."}, "notes": ["Our DFT code projects the states on free atoms' orbitals, made orthogonal by Löwdin's method, and our own script averages over energy, so counts and shares are approximate.", "A shell's centre is the mean energy of the middle 80% of its filled states, over all its element's atoms, and its marks are the means around their 10% and 90% points. Its count includes its share of the bonds, so a formally empty shell has one too.", "Energies are from the Fermi level, and states are counted down to −17 eV. A shell may have gaps between its marks, so its centre is a mean and needn't be a level. Weight in a distant band can pull a mark far out, and the centre too.", "Densities of states are of both spins, and are converged to about 5%, except beside narrow peaks and in dips. Those at the Fermi level are averaged over about 0.1 eV, so beside a steep edge they take in its tail.", "The rest of the states lies in shells that aren't named, such as most elements' outer s, or in no orbital, as between the atoms. Most metals' empty p shells aren't projected on, so their neighbours' counts and shares take in part of that weight.", "These states are calculated without spin–orbit coupling, which would split Bi 6p."], "values": {"filled_shells": {"Ti 3d": {"electrons_per_atom": 2.9, "centre_eV": -1.2, "lower_mark_eV": -3.1, "upper_mark_eV": -0.2}, "V 3d": {"electrons_per_atom": 4.0, "centre_eV": -1.36, "lower_mark_eV": -2.5, "upper_mark_eV": -0.6}, "Bi 6s": {"electrons_per_atom": 1.7, "centre_eV": -10.98, "lower_mark_eV": -11.6, "upper_mark_eV": -8.0}, "Bi 6p": {"electrons_per_atom": 3.8, "centre_eV": -2.63, "lower_mark_eV": -4.4, "upper_mark_eV": -0.7}}, "states_at_the_fermi_level_per_eV_per_atom": 0.85, "mean_states_per_eV_per_atom_in_ranges_from_the_fermi_level": {"−1.5 to 0 eV": 1.2, "−0.3 to 0 eV": 1.27, "0 to 0.3 eV": 0.45, "0 to 1.5 eV": 0.95}, "shares_at_the_fermi_level_percent": {"Ti 3d": 80, "Bi 6p": 7, "V 3d": 4, "the rest": 9}, "states_at_the_fermi_level_per_eV_per_atom_of_its_element": {"Ti 3d": 1.19, "V 3d": 0.27, "Bi 6s": 0.006, "Bi 6p": 0.21}}, "structure": {"cell": {"a": 10.557, "c": 5.152}, "sites": [["Ti", "16k", 0.0801, 0.195, 0], ["V", "4a", 0, 0, 0.25], ["Bi", "8h", 0.1416, 0.6416, 0]], "relaxed_in": "r²SCAN", "starting_structure": "a calculated one, made by putting other elements into a structure from the Materials Project or the Crystallography Open Database and relaxing it with the learned potential PET-OMat"}, "ground_state": {"method": "r²SCAN", "program": "our DFT code", "energy_above_hull_meV_per_atom": 0, "magnetic_order": "none"}, "notes_on_the_results": {"notes": ["Within 1.5 eV of the Fermi level the density of states, per eV and atom and averaged over about 0.1 eV, is highest (1.78) at +1.20 eV. Within 1.5 eV of the Fermi level it is lowest (0.31) at +0.45 eV."]}, "run_times": {"this_property": ["Our DFT code, r²SCAN single point with density of states (14 atoms, 8×8×8 k-mesh, 14×14×14 k-mesh for the density of states): 61 s on 16 vCPUs (AMD EPYC)."]}}